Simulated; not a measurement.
{"formula": "Fe2VGa", "space_group": "Fm-3m", "property": "orbital make-up of the electronic states", "method": {"name": "r²SCAN, with Löwdin's projections of the states", "program": "our DFT code", "known_error": "In our tests on 61 crystals, our DFT code and VASP agreed within 0.05 eV on a centre and 1 point on a share nine times in ten, but another choice of orbitals often changes a share by 10 to 60% of itself, and typically moves a centre by 0.1 eV, or by 0.3 for an early metal's d and 0.7 for a metal's p."}, "notes": ["Our DFT code projects the states on free atoms' orbitals, made orthogonal by Löwdin's method, and our own script averages over energy, so counts and shares are approximate.", "A shell's centre is the mean energy of the middle 80% of its filled states, over all its element's atoms, and its marks are the means around their 10% and 90% points. Its count includes its share of the bonds, so a formally empty shell has one too.", "Energies are from the Fermi level, and states are counted down to −12 eV, or −17 for V 3d, Ga 4s and Ga 4p. A shell may have gaps between its marks, so its centre is a mean and needn't be a level. Weight in a distant band can pull a mark far out, and the centre too.", "Densities of states are of both spins, and are converged to about 5%, except beside narrow peaks and in dips. Those at the Fermi level are averaged over about 0.1 eV, so beside a steep edge they take in its tail.", "The rest of the states lies in shells that aren't named, such as most elements' outer s, or in no orbital, as between the atoms. Most metals' empty p shells aren't projected on, so their neighbours' counts and shares take in part of that weight.", "The remaining notes are on the crystal's structure and ground state.", "r²SCAN puts the magnetic metals Cr, Fe and Co too low in energy beside many of their compounds, so one that has been made can seem unstable, most of all where that element is among its competing phases.", "r²SCAN can give a metal moments that are too large, or that the real one lacks, and can choose the wrong order."], "caution": "The crystal's structure or ground state is in some doubt; see the notes after the results.", "structure": {"cell": {"a": 5.794}, "sites": [["Fe", "8c", 0.25, 0.25, 0.25], ["V", "4a", 0, 0, 0], ["Ga", "4b", 0.5, 0.5, 0.5]], "relaxed_in": "r²SCAN", "starting_structure": "a calculated one from the Materials Project"}, "values": {"filled_shells": {"Fe 3d": {"electrons_per_atom": 6.8, "centre_eV": -2.25, "lower_mark_eV": -4.0, "upper_mark_eV": -0.6}, "V 3d": {"electrons_per_atom": 4.0, "centre_eV": -1.92, "lower_mark_eV": -4.4, "upper_mark_eV": -0.6}, "Ga 4s": {"electrons_per_atom": 1.2, "centre_eV": -7.73, "lower_mark_eV": -9.2, "upper_mark_eV": -3.8}, "Ga 4p": {"electrons_per_atom": 2.8, "centre_eV": -3.58, "lower_mark_eV": -5.8, "upper_mark_eV": -1.2}}, "states_at_the_fermi_level_per_eV_per_atom": 0.35, "mean_states_per_eV_per_atom_in_ranges_from_the_fermi_level": {"−1.5 to 0 eV": 1.22, "−0.3 to 0 eV": 0.5, "0 to 0.3 eV": 0.37, "0 to 1.5 eV": 0.66}, "shares_at_the_fermi_level_percent": {"Fe 3d": 71, "V 3d": 16, "Ga 4p": 7, "Ga 4s": 1, "the rest": 5}, "states_at_the_fermi_level_per_eV_per_atom_of_its_element": {"Fe 3d": 0.49, "V 3d": 0.22, "Ga 4s": 0.01, "Ga 4p": 0.099}}, "ground_state": {"method": "r²SCAN", "program": "our DFT code", "energy_above_hull_meV_per_atom": 18, "magnetic_order": "antiferromagnetic"}, "notes_on_the_results": {"notes": ["Within 1.5 eV of the Fermi level the density of states, per eV and atom and averaged over about 0.1 eV, is highest (2.10) at −1.45 eV. It stays above half of that from −1.63 to −0.73 eV. Within 1.5 eV of the Fermi level it is lowest (0.32) at +0.05 eV.", "The remaining notes are on the crystal's structure and ground state.", "In its magnetic order, a distortion strains the crystal by up to 0.8%, which is averaged out in the structure that is given."]}, "run_times": {"this_property": ["Our DFT code, r²SCAN single point with density of states (8 atoms, 486 k-points, 3,072-point k-mesh for the density of states, spin-polarised): 32 s on 16 vCPUs (AMD EPYC)."]}}